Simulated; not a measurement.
{"formula": "Hg2USe2", "space_group": "C2/m", "property": "band gap", "method": {"name": "HSE06, without phonons or spin–orbit coupling", "program": "dft", "known_error": "In our tests HSE06 left no gap in two magnets that are measured to have one of about 1 eV or more."}, "notes": ["The calculation keeps the crystal's symmetry, so it could miss a gap that needs orbitals or charges to order, or atoms to pair.", "The remaining notes are on the crystal's structure and ground state.", "A partly filled 5f shell has several states in r²SCAN, and a calculation can end in one that is up to 0.1 eV per atom above the lowest, with another gap and another ranking of the magnetic orders. In our tests, r²SCAN's volumes for metals with moments on uranium ran from 4% too small to 7% too large.", "DFT can miss strong correlation in the 5f bands of uranium, so the real states at the Fermi level may be quite different.", "r²SCAN+rVV10 can give a metal moments that are too large, or that the real one lacks, and can choose the wrong order."], "caution": "Some of these results are doubtful; see the notes after them.", "structure": {"cell": {"a": 7.5, "b": 4.28, "c": 9.159, "beta": 106.05}, "sites": [["Hg", "4i", 0.1377, 0, 0.4176], ["U", "2a", 0, 0, 0], ["Se", "4i", 0.3899, 0, 0.1687]], "relaxed_in": "r²SCAN+rVV10", "starting_structure": "a calculated one from the Alexandria database"}, "values": {"band_gap_eV": 0.0}, "ground_state": {"method": "r²SCAN+rVV10", "program": "dft", "energy_above_hull_meV_per_atom": 95, "band_gap_eV": 0.0, "band_gap_with_spin_orbit_eV": 0.0, "magnetic_order": "ferromagnetic", "kind_of_order_is_decided_in_this_method": false}, "notes_on_the_results": {"notes": ["Neither spin has a gap at the Fermi level in HSE06.", "HSE06's state is the lower of two that were found with the d or f orbitals filled differently, by 4 meV per atom.", "The remaining notes are on the crystal's structure and ground state.", "The crystal's relaxation moved far from the starting structure.", "The crystal's structure is within 0.1 Å of space group R-3m.", "The crystal's strongest bonds, judged by their lengths, formed layers before its relaxation, and now form a three-dimensional network.", "The ground state's moments on uranium are the spins alone, without the orbital moments that spin–orbit coupling brings. The real moments on uranium, and their order, may be quite different, and in many such metals they vanish.", "The magnetic order is undecided, since the lowest states are too close to rank with confidence."]}, "run_times": {"this_property": ["HSE06 single point with band energies, 2 runs (5 atoms, 120 k-points, bands at 6 k-points, spin-polarised): 9.7 to 18 min each on 16 vCPUs (Intel Xeon).", "PBEsol+U single point, 3 runs (5 atoms, 24 k-points, spin-polarised): 11 to 39 s each on 4 vCPUs (Intel Xeon), summing to 83 s.", "PBEsol+U search for the lowest filling of the orbitals (5 atoms, 24 k-points, spin-polarised, light settings): 23 s on 4 vCPUs (Intel Xeon).", "HSE06 single point with band energies, with its SCF unconverged, 4 runs (5 atoms, 120 k-points, bands at 6 k-points, spin-polarised): 3.0 to 4.2 min each on 16 vCPUs (Intel Xeon), summing to 14 min.", "Together these used 11 vCPU-hours."]}}